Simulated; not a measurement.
{"formula": "Li3Pa3HfSe8", "space_group": "R-3m", "property": "refractive index and optical absorption", "method": {"name": "r²SCAN by independent particles, moved to HSE06's gap, without excitons, local fields, phonons or spin–orbit coupling", "program": "dft"}, "notes": ["The remaining notes are on the crystal's structure and ground state.", "Few compounds of Pa have been made, so a missing competing phase is likelier than usual.", "A partly filled 5f shell has several states in r²SCAN, and a calculation can end in one that is up to 0.1 eV per atom above the lowest, with another gap and another ranking of the magnetic orders.", "r²SCAN puts the filled 5f levels of protactinium too high and the empty ones too low, so the real gap may be much wider than r²SCAN's.", "The ground state's band edges weren't searched for again with spin–orbit coupling, so its gap with that may be too wide. The ground state's two gaps alone don't show whether spin–orbit coupling has inverted the bands.", "r²SCAN can choose the wrong magnetic order, or give one to a crystal that really has none."], "caution": "Some of these results are doubtful; see the notes after them.", "structure": {"cell": {"a": 7.982, "c": 20.028}, "sites": [["Li", "9d", 0.5, 0, 0.5], ["Pa", "9e", 0.5, 0, 0], ["Hf", "3a", 0, 0, 0], ["Se", "6c", 0, 0, 0.2437], ["Se", "18h", 0.1559, 0.8441, 0.0822]], "relaxed_in": "r²SCAN", "starting_structure": "a calculated one from the Alexandria database"}, "values": {"refractive_index_at_589_nm": null, "onset_of_direct_absorption_at_1_per_μm_eV": null}, "ground_state": {"method": "r²SCAN", "program": "dft", "energy_above_hull_meV_per_atom": 34, "magnetic_order": "antiferromagnetic"}, "notes_on_the_results": {"notes": ["The unshifted direct gap is under 0.15 eV. The dipoles grow as one over that gap, and a shift doesn't shrink them, so the absorption near the edge can be far too high. So none of the figures in these notes is given as a value.", "Optical spectrum by independent particles, in the DFT code with r²SCAN, without excitons, local fields, phonons or spin–orbit coupling. Every transition is moved up by 0.19 eV, which makes the least direct gap 0.29 eV, as in HSE06. The band gap in HSE06 is 0.26 eV, and without phonons nothing is absorbed between the two.", "The transition across r²SCAN's least direct gap is weak: its Kane energy 2|p|²/m is 0.01 eV, as a mean over polarisations (0.02 across c and 0.00 along c). The first one at that point whose mean Kane energy is 1 eV or more lies 2.85 eV higher.", "Averaged over polarisations, absorption reaches 1 per μm (10⁴ cm⁻¹) at 0.29 eV, which is 0.03 eV above the band gap of 0.26 eV, and 10 per μm at 0.39 eV. At 589 nm (2.10 eV) it is 16 per μm.", "Some polarisation reaches 1 per μm at 0.29 eV, and at 0.51 eV all of them do, a spread of 0.22 eV. By axis, it is first reached at 0.29 eV across c and 0.51 eV along c.", "Up to 7 eV, the mean ε₂, smoothed by 0.1 eV, has peaks of 31 at 0.5 eV, 13 at 1.2 eV and 6.6 at 4.4 eV.", "With the ions held, the mean permittivity is 29.13 in the static limit, for a long-wave index of 5.40 and a birefringence of 2.641. At 589 nm the mean refractive index is 1.85 (1.62 across c and 2.35 along c), with a birefringence of 0.732. That photon's energy lies above the direct gap, so the index there is the real part of a complex one, and can change fast with the wavelength. The mean index rises by 0.5393 from 656 to 486 nm, for an Abbe number of 1.6, which doesn't count, since the crystal absorbs at or near those wavelengths.", "Sunlight (AM1.5G) offers 69.0 mA/cm² above the band gap of 0.26 eV, of which a film 500 nm thick on a mirror, with no reflection at its front, absorbs 68.8. With only the radiative loss of a perfect absorber with that gap, the film's efficiency would be 3.5%.", "The shift exceeds the gap that it corrects, so the strength of the absorption near the edge is uncertain. In a magnet one shift for all transitions is crude, and those within an ion's own shell, which colour many such crystals, are missing. With Pa, spin–orbit coupling could lower the edge by anything from almost nothing to about 1.2 eV, and no value from this spectrum is corrected for that. If p, d or f levels of Pa form a band edge, spin–orbit coupling mixes them, which can brighten a weak or forbidden transition, though not one that parity forbids, and can shrink the spread between polarisations. r²SCAN misplaces the f levels of Pa, so the transitions from or to them are unreliable.", "The remaining notes are on the crystal's structure and ground state.", "The ground state's moments on protactinium are the spins alone, without the orbital moments that spin–orbit coupling brings. The real moments on protactinium, and their order, may be quite different, or they may vanish."], "on_the_method": {"known_error": "Our tests don't cover a spectrum that fails its checks."}}, "run_times": {"this_property": ["HSE06 single point with band energies, 3 runs (30 atoms, 16 k-points, spin-polarised): from 5.8 min to 24 min (both of those: bands at 4 k-points) on 32 vCPUs (AMD EPYC), summing to 38 min.", "PBEsol+U single point, 2 runs (30 atoms, 4 k-points, spin-polarised): 20 to 35 s each on 4 vCPUs (AMD EPYC).", "PBEsol+U search for the lowest filling of the orbitals (30 atoms, 4 k-points, spin-polarised, light settings): 3.3 min on 4 vCPUs (AMD EPYC).", "r²SCAN single point with independent-particle optics, 2 runs (30 atoms, 200 k-points, spin-polarised): 1.9 min (1 k-point for the optics, 120 empty bands) and 1.7 h (216 empty bands, k·p interpolation between the k-points) on 16 vCPUs.", "Together these used 48 vCPU-hours."]}}